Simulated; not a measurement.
{"formula": "TlMnTiS3", "space_group": "Cmcm", "property": "magnetic ground state among collinear orders", "method": {"name": "r²SCAN", "program": "dft", "known_error": "On metals of V to Ni other than oxides and halides in our tests, it told rightly whether a magnet has a net moment or is an antiferromagnet in 82 of 96, made strong magnets' net moments 14% too large on average, and gave moments to 13 of 22 that have no magnetic order. Its competing phases and elements may have used any of our builds. Put on one zero, their energies agreed within 0.13 meV per atom in nine of ten, but about one magnetic run in fifty ended in another state."}, "notes": ["The moments are spins alone, and a site's is that within a sphere whose radius is about 0.4 of its atom's shortest bond.", "A label such as S1 counts that element's sites, in the structure's order.", "The values with spin–orbit coupling rest on a further run, with no atom moved and the spins started along c. All the others leave it out.", "Plain r²SCAN's moments in the antiferromagnetic metals that we tested were about right where the measured ones are large, but 1 to 2 μB too high where those are about 2 μB or less. Plain r²SCAN also gives moments, small or large, to many metals that have no magnetic order.", "Without a U, r²SCAN can turn an insulating sulfide or selenide with moments into a metal, as r²SCAN did GaV₄S₈ in our tests, though most such metals had no gap in HSE06 either."], "caution": "Some of these results are doubtful; see the notes after them.", "structure": {"cell": {"a": 3.656, "b": 14.093, "c": 9.789}, "sites": [["Tl", "4c", 0, 0.2653, 0.25], ["Mn", "4c", 0, 0.555, 0.25], ["Ti", "4a", 0, 0, 0], ["S", "4c", 0, 0.9485, 0.25], ["S", "8f", 0, 0.38, 0.5336]], "relaxed_in": "r²SCAN", "starting_structure": "a calculated one from the Alexandria database"}, "values": {"magnetic_order": "antiferromagnetic", "kind_of_order_is_decided_in_this_method": true, "net_moment_μB_per_formula_unit": 0.0, "site_moments_μB": {"Mn": [3.79, -3.79], "Ti": [0.52, -0.52], "S1": [0.08, -0.08], "S2": [0.05, -0.05]}, "with_spin_orbit": {"sizes_of_spin_moments_μB": {"Mn": 3.79, "Ti": 0.52}}, "without_it_on_the_same_k_points": {"sizes_of_spin_moments_μB": {"Mn": 3.79, "Ti": 0.53}}, "list_of_orders": [{"order": "the ground state's order (spins opposed in none of the Mn–Mn pairs at 3.66 Å, none at 5.10 Å and 2/3 at 7.33 Å)", "energy_meV_per_magnetic_atom": -7.0}, {"order": "parallel spins on Mn with Ti opposed", "energy_meV_per_magnetic_atom": 0}, {"order": "spins opposed in all of the Mn–Mn pairs at 3.66 Å, all at 5.10 Å and 1/3 at 7.33 Å (0.2 μB on Ti)", "energy_meV_per_magnetic_atom": 6.8}, {"order": "spins opposed in half of the Mn–Mn pairs at 3.66 Å, none at 5.10 Å and 5/6 at 7.33 Å", "energy_meV_per_magnetic_atom": 18.5}]}, "ground_state": {"method": "r²SCAN", "program": "dft", "energy_above_hull_meV_per_atom": 59}, "notes_on_the_results": {"notes": ["By their coarse meshes of k-points, the list's energies can be several meV off.", "Spins are opposed in all of the Mn–Ti pairs at 3.15 Å and in none of the Mn–Mn pairs at 3.66 Å. The spins form alternating (012) layers, 2.3 Å apart. The pairs that S bridges at over 140° are Ti–S–Ti at 4.89 Å (147°), all parallel.", "This is the lowest state found from 12 collinear starts. The list's distances and energies, per Mn or Ti atom, are from rougher runs with fewer k-points, on the structure relaxed from parallel spins. With the two compared states relaxed and with the full k-points, this state lies 7.3 meV per Mn or Ti atom below the state whose large Mn spins are parallel. The list leaves out further states, from +19.0 up."]}}